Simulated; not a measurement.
{"fragment": "NiCp(NO)", "formula": "NiC5H5NO", "abbreviations": {"Cp": "cyclopentadienyl, C5H5"}, "face": "NiSi₂(111)", "about": "Part of a network of reactions for the thermal atomic layer deposition of NiSi2 on itself. The slab was cut from the crystal at rev-vdW-DF2's lattice (a = 5.437 Å), and is 10.9 Å thick, with its lowest 50% of atoms held and Si outermost. In rev-vdW-DF2 it had the lowest surface energy of 18 endings of 9 low-index faces that aren't polar, each in its smallest cell, at chemical potentials midway between those of the film's equilibria with its two neighbouring solids. In rev-vdW-DF2's tests of this slab with Cl, CO and an adatom, a finer k-mesh than the energies' moved an energy of adsorption by up to 0.02 eV (2.5%), a wider cell (where the site was the same) by 0.009 eV (1.1%), and more held layers by 0.01 eV (1.2%), where the percentages are of those energies' mean size.", "method": "Plane-wave PAW DFT. rev-vdW-DF2 made the structures and vibrations, from starts that learned potentials proposed, and r²SCAN+rVV10, optB88-vdW and RPBE are single points on those structures. optB88-vdW is close kin to rev-vdW-DF2, so their agreement shows little, and RPBE has no dispersion, so it binds large fragments too weakly. A star marks what is adsorbed. Each fragment is alone in its cell on a clean face, where a film that grows is crowded and rough. Energies are electronic, with no zero-point energy unless they say so. The slab is Ni36Si72, with its lowest 54 atoms held, in a cell of 1.15 nm² by 27.5 Å, with a dipole correction. Its k-mesh is 2×2 shifted for structures and 3×3 shifted for energies, which are extrapolated from a Gaussian smearing of 0.2 eV. Each energy had a search for lower electronic states. rev-vdW-DF2's also tested for a magnet, and the other methods have spin only where it found one. Free molecules and solids were relaxed in rev-vdW-DF2 too, in cells and meshes of their own, and each method has one cutoff for them and the slab. Atoms count as bonded within 1.22 times the sum of their covalent radii plus 0.1 Å, and hollows of different stacking aren't told apart. Wavenumbers are with the slab held still, so by the reduced mass the stretch of a bond to one of its atoms is too low, by up to about half where that atom is much the lighter.", "search": "The learned potential PET-MAD relaxed 112 starts, which were made by bringing the free molecule down onto the face, and as that could put its centre on the slab, 72 more that were docked. It then tried 96 changes to the lowest. Another learned potential relaxed 144 more starts. DFT relaxed 5 of the proposed structures.", "known_errors": ["Against 9 binding energies of H, O and small molecules on Ru, Rh and Ir, derived from measurements, the mean absolute error was 0.33 eV (29% of the mean size) in rev-vdW-DF2, 0.49 (43%) in r²SCAN+rVV10, 0.33 (29%) in optB88-vdW and 0.29 (25%) in RPBE. In rev-vdW-DF2, all of them were too strong. RPBE's error is mostly that of NH₃ and two alkanes, which it binds too weakly or not at all. In rev-vdW-DF2, 7 differences between them of over 0.2 eV (0.61 on average) were 25% off, and 100% had the right sign. So rev-vdW-DF2 missed our pass mark (0.2 eV and 25%, with differences under 50% off and 85% right in sign). Trends between faces are barely tested. No measured case had a halogen, a precursor or a large ligand, or was on Mo or a compound.", "In all 26 whole reactions that were checked against tabulated enthalpies (of metal halides, carbonyls and RuO₄), all four methods put the way from the gaseous precursor to the film too far uphill, by a mean 1.6 to 1.9 eV a molecule (47% to 57% of the mean size). Their spread doesn't show this error, and how it's shared among the steps is unknown.", "A random 75 early fragments were searched again, about three times as hard and from another seed. In rev-vdW-DF2 that found a state over 0.1 eV lower (3% of a mean formation energy) in 6 of them, by at most 0.8 eV. The larger ones among them had had about 50 to 65 starts on PET-MAD, where later ones have 112."], "adsorption_energy_eV": {"reaction": "NiCp(NO)(g) → NiCp(NO)*", "rev-vdW-DF2": -1.54, "r²SCAN+rVV10": -1.83, "optB88-vdW": -1.71, "RPBE": -0.19, "range": "1.64 eV, 124% of their mean size (0.29 eV without RPBE)", "signs": "agree"}, "formation_energy_eV": {"reaction": "Ni(solid) + 5 CH4(g) + NH3(g) + H2O(g) → NiCp(NO)* + 10 H2(g)", "rev-vdW-DF2": 7.65, "r²SCAN+rVV10": 8.56, "optB88-vdW": 7.42, "RPBE": 9.4, "range": "1.98 eV, 24% of their mean size (1.14 eV without RPBE)", "signs": "agree"}, "desorption": {"about": "Whole, by detailed balance with an ideal gas, assuming that every collision sticks with no barrier, on 15 sites a nm². It may react sooner. The adsorbate's atoms vibrate harmonically on a rigid slab, with imaginary modes and those under 50 cm⁻¹ raised to that, which understates the entropy of what is loosely bound.", "°C": [200, 300, 400], "rev-vdW-DF2_zero_point_change_on_adsorbing_eV": -0.03, "free_energy_of_adsorption_at_10_Pa_eV": {"rev-vdW-DF2": [-0.23, 0.04, 0.3], "r²SCAN+rVV10": [-0.53, -0.25, 0.01], "optB88-vdW": [-0.4, -0.13, 0.14]}, "log10_rate_constant_per_s": {"rev-vdW-DF2": [1.3, 4.1, 6.0], "r²SCAN+rVV10": [-1.8, 1.5, 3.8], "optB88-vdW": [-0.5, 2.6, 4.7], "range": [3.1, 2.6, 2.2]}, "unbound_at_this_structure_or_too_weakly_bound_for_a_rate_in": ["RPBE"]}, "in_rev-vdW-DF2": {"bonded": "Ni to 1 Si; N to 1 Ni and 1 Si; O to 1 Si", "bonds_to_the_slab_Å": {"Ni1–Si(s)": [2.19], "N12–Si(s)": [1.83], "N12–Ni(s)": [2.03], "O13–Si(s)": [1.73]}, "own_bonds_Å": {"Ni1–C2": 2.12, "Ni1–C4": 2.04, "C2–C4": 1.45, "Ni1–C6": 2.13, "C4–C6": 1.44, "Ni1–C8": 2.16, "C6–C8": 1.42, "Ni1–C10": 2.17, "C2–C10": 1.41, "C8–C10": 1.44, "Ni1–N12": 1.87, "N12–O13": 1.5}, "bader_charge_e": -1.72, "bader_charges_e": {"Ni1": 0.38, "C2": -0.09, "C4": -0.13, "C6": -0.09, "C8": -0.1, "C10": -0.09, "N12": -0.93, "O13": -0.95}, "work_function_eV": {"clean": 4.74, "with_it": 4.54}, "d_band_centre_of_the_bonded_atoms_when_clean_eV": -2.67, "largest_move_of_a_slab_atom_Å": 0.21, "wavenumbers_cm-1": "34 41 65 109 125 168 228 268 296 327 377 394 518 554 579 601 694 761 769 808 814 829 874 886 977 999 1035 1039 1107 1242 1318 1330 1391 1428 3116 3131 3142 3146 3156", "poses_and_their_eV_above_it_on_the_structures_mesh": [["Ni to 1 Si; N to 1 Ni and 1 Si; O to 1 Si", 0.0], ["Ni to 1 Si; N to 1 Ni and 1 Si; O to 1 Si", 0.02], ["Ni to 1 Ni and 2 Si; C to 1 Si", 0.09], ["Ni to 1 Ni and 2 Si; C to 1 Si; O to 1 Si", 0.26], ["Ni to 1 Ni and 2 Si; C to 1 Si; N to 1 Si", 0.38]], "structure_Å": "Ni1 0.00 0.00 1.92; C2 -0.20 -1.39 3.52; H3 0.13 -2.42 3.46; C4 -1.47 -0.88 3.04; H5 -2.27 -1.48 2.62; C6 -1.52 0.52 3.32; H7 -2.36 1.18 3.09; C8 -0.27 0.89 3.87; H9 0.03 1.90 4.14; C10 0.54 -0.29 4.00; H11 1.56 -0.32 4.37; N12 1.43 0.81 1.03; O13 2.76 0.23 1.43; Si(s) -0.59 -0.83 -0.02; Ni(s) 1.33 0.28 -0.93; Si(s) 1.41 2.42 0.16; Si(s) 3.26 -0.68 0.04"}, "run_times": ["a search for a fragment's poses with the learned potential PET-MAD (121 atoms): 2,072 s on 16 vCPUs (Intel Xeon).", "relaxations with a learned potential, and not DFT (121 atoms): 25 s on one shared H100.", "rev-vdW-DF2 relaxation of a slab, 6 runs (108 to 121 atoms): 33 to 314 s each on 16 vCPUs (AMD EPYC).", "rev-vdW-DF2 single point on a slab, with a search for lower electronic states, 4 runs (108 to 121 atoms): 26 to 323 s each on 16 vCPUs (AMD EPYC).", "r²SCAN+rVV10 single point on a slab, with a search for lower electronic states, 2 runs (108 to 121 atoms): 128 to 179 s each on 16 vCPUs (AMD EPYC).", "optB88-vdW single point on a slab, with a search for lower electronic states, 2 runs (108 to 121 atoms): 47 to 101 s each on 16 vCPUs (AMD EPYC, Intel Xeon).", "RPBE single point on a slab, with a search for lower electronic states, 2 runs (108 to 121 atoms): 45 to 143 s each on 16 vCPUs (AMD EPYC, Intel Xeon).", "rev-vdW-DF2 force constants of an adsorbate by finite differences in the DFT code, 3 runs (121 atoms): 479 to 755 s each on 16 vCPUs (AMD EPYC, Intel Xeon)."]}